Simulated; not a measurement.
{"formula": "Pt2Ge", "space_group": "P-62m", "property": "relaxed structure and ground state", "method": {"name": "LAK", "program": "VASP 6.6.1", "in_general": "The crystal is relaxed with density functional theory in VASP, a plane-wave PAW code, using LAK, a meta-GGA functional, with spin. DFT starts from a learned potential's guess (PET-MAD or PET-OMat) where that lies near the starting structure, and from the starting structure too where the guess goes far. A few collinear magnetic orders are tried wherever a moment survives, and the relaxation keeps the starting symmetry unless such an order lowers it. All this is at 0 K, for perfectly ordered crystals, without zero-point energy, spin–orbit coupling, a Hubbard U or long-range dispersion forces. VASP gives the energies, forces and stresses, and our own optimiser moves the atoms and the cell, with the stress corrected for the finite cutoff."}, "structure": {"cell": {"a": 6.76, "c": 3.673}, "sites": [["Pt", "3f", 0.3819, 0, 0], ["Pt", "3g", 0.7216, 0, 0.5], ["Ge", "1a", 0, 0, 0], ["Ge", "2d", "1/3", "2/3", 0.5]], "relaxed_in": "LAK", "starting_structure": "a calculated one from the Materials Project", "before_relaxation": {"space_group": "P-62m", "cell": {"a": 6.744, "c": 3.541}, "sites": [["Pt", "3f", 0.3782, 0, 0], ["Pt", "3g", 0.7169, 0, 0.5], ["Ge", "1a", 0, 0, 0], ["Ge", "2d", "1/3", "2/3", 0.5]]}}, "values": {"volume_Å3_per_atom": 16.15, "density_g_per_cm3": 15.86, "formation_energy_eV_per_atom": -0.339, "band_gap_eV": 0.0, "magnetic_order": "none"}, "notes_on_the_results": {"notes": ["Relaxed Pt₂Ge: space group P-62m, 9 atoms in the primitive cell, 16.15 Å³ per atom, 15.86 g/cm³", "Neighbours: Pt1 has 5 Ge (1 at 2.58 and 4 at 2.80 Å) and 6 Pt (2 at 2.94 and 4 at 2.95 Å). Pt2 has 4 Ge (2 at 2.46 and 2 at 2.63 Å) and 6 Pt (2 at 2.94 and 4 at 2.95 Å). Ge1 has 9 Pt (3 at 2.58 and 6 at 2.63 Å) [tricapped trigonal prism]. Ge2 has 9 Pt (3 at 2.46 and 6 at 2.80 Å). The shortest Ge–Ge distance is 3.67 Å.", "Formation energy: −0.339 eV per atom, from fcc Pt (space group Fm-3m, ferromagnetic in LAK, unlike the real metal) and Ge (space group Fd-3m).", "Magnetism: no moments. No lower state came from starting with parallel spins.", "Band gap (LAK): none, so it is a metal. Its electrons could fill whole bands, but these overlap the next by at least 1.57 eV. The density of states at the Fermi level, averaged over about 0.1 eV, is 0.20 per eV per atom."]}, "run_times": {"this_calculation": ["VASP, LAK single point, 4 runs (9 atoms): from 96 s (225 k-points, light settings) to 3.9 min (396 k-points) on 4 vCPUs (Intel Xeon), summing to 11 min.", "The learned potential PET-OMat, finite-difference Hessian to precondition DFT's relaxation (9 atoms): 10 s on 4 vCPUs (AMD EPYC).", "VASP, LAK relaxation (9 atoms, 225 k-points, 4 steps): 4.6 min on 16 vCPUs (Intel Xeon).", "VASP, LAK single point with band energies (9 atoms, 396 k-points, bands at 88 k-points): 4.6 min on 16 vCPUs (AMD EPYC).", "Together these used 3.2 vCPU-hours."]}}